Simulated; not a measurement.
{"formula": "Sc6GeAs5", "space_group": "C2/m", "property": "orbital make-up of the electronic states", "method": {"name": "r²SCAN, with Löwdin's projections of the states", "program": "our DFT code", "known_error": "In our tests on 61 crystals, our DFT code and VASP agreed within 0.05 eV on a centre and 1 point on a share nine times in ten, but another choice of orbitals often changes a share by 10 to 60% of itself, and typically moves a centre by 0.1 eV, or by 0.3 for an early metal's d and 0.7 for a metal's p."}, "notes": ["Our DFT code projects the states on free atoms' orbitals, made orthogonal by Löwdin's method, and our own script averages over energy, so counts and shares are approximate.", "A shell's centre is the mean energy of the middle 80% of its filled states, over all its element's atoms, and its marks are the means around their 10% and 90% points. Its count includes its share of the bonds, so a formally empty shell has one too.", "Energies are from the Fermi level, and states are counted down to −17 eV. A shell may have gaps between its marks, so its centre is a mean and needn't be a level. Weight in a distant band can pull a mark far out, and the centre too.", "Densities of states are of both spins, and are converged to about 5%, except beside narrow peaks and in dips. Those at the Fermi level are averaged over about 0.1 eV, so beside a steep edge they take in its tail.", "The rest of the states lies in shells that aren't named, such as most elements' outer s, or in no orbital, as between the atoms. Most metals' empty p shells aren't projected on, so their neighbours' counts and shares take in part of that weight.", "The d shell of Sc is wide enough to take in part of the neighbours' states, so its weight in the filled states and at the Fermi level can be too high."], "values": {"filled_shells": {"Sc 3d": {"electrons_per_atom": 1.8, "centre_eV": null, "lower_mark_eV": null, "upper_mark_eV": -0.5}, "Ge 4s": {"electrons_per_atom": 1.5, "centre_eV": -7.8, "lower_mark_eV": -7.9, "upper_mark_eV": -6.2}, "Ge 4p": {"electrons_per_atom": 3.3, "centre_eV": -1.26, "lower_mark_eV": -3.5, "upper_mark_eV": -0.2}, "As 4s": {"electrons_per_atom": 1.6, "centre_eV": -10.37, "lower_mark_eV": -11.0, "upper_mark_eV": -9.3}, "As 4p": {"electrons_per_atom": 4.0, "centre_eV": -2.28, "lower_mark_eV": -3.7, "upper_mark_eV": -1.0}}, "states_at_the_fermi_level_per_eV_per_atom": 0.22, "mean_states_per_eV_per_atom_in_ranges_from_the_fermi_level": {"−1.5 to 0 eV": 0.65, "−0.3 to 0 eV": 0.42, "0 to 0.3 eV": 0.16, "0 to 1.5 eV": 0.18}, "shares_at_the_fermi_level_percent": {"Sc 3d": 41, "As 4p": 33, "Ge 4p": 24, "the rest": 2}, "states_at_the_fermi_level_per_eV_per_atom_of_its_element": {"Sc 3d": 0.18, "Ge 4s": 0.002, "Ge 4p": 0.66, "As 4s": 0.002, "As 4p": 0.18}}, "structure": {"cell": {"a": 6.712, "b": 11.645, "c": 6.708, "beta": 109.56}, "sites": [["Sc", "4i", 0.2511, 0, 0.7497], ["Sc", "8j", 0.2494, 0.3326, 0.75], ["Ge", "2a", 0, 0, 0], ["As", "2d", 0, 0.5, 0.5], ["As", "4g", 0, 0.3334, 0], ["As", "4h", 0, 0.1667, 0.5]], "relaxed_in": "r²SCAN", "starting_structure": "a calculated one from the Alexandria database"}, "ground_state": {"method": "r²SCAN", "program": "our DFT code", "energy_above_hull_meV_per_atom": 50, "magnetic_order": "none"}, "notes_on_the_results": {"notes": ["Part of Sc 3d lies far down, among the s bands, which pull its lower mark down to −6.8 eV, and can pull its centre too, which comes out at −1.95 eV, so neither is given as a value.", "Within 1.5 eV of the Fermi level the density of states, per eV and atom and averaged over about 0.1 eV, is highest (1.31) at the lower end of that range. Within 1.5 eV of the Fermi level it is lowest (0.13) at +0.50 eV."]}, "run_times": {"this_property": ["Our DFT code, r²SCAN single point with density of states (12 atoms, 294 k-points, 1,584-point k-mesh for the density of states): 52 s on 16 vCPUs (AMD EPYC)."]}}